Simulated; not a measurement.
{"material": "amorphous SiO₂/largely crystalline HfO₂ with an oxide layer of 50% La and 50% Na, at 10.9×10¹⁴ cations/cm²", "family": "thinner and thicker dipole layers between amorphous silica and largely crystalline hafnia", "design": {"dopant": "Na", "codopant": "La", "share": 50, "cations": 12}, "added_cations_1e14_per_cm2": {"La": 5.44, "Na": 5.44}, "method": "Learned potentials made this structure. NEP89 quenched the two films, and PET-MAD relaxed them, and then, with every mass set to 25 u, melted the middle of the stack at 5000 K, held it at 3200 K for 4.5 ps, cooled it to 1400 K in 9 ps and then to 100 K, and relaxed it. r²SCAN at 500 eV (PAW, Γ point, dipole correction) then relaxed it for up to 12 steps, towards 0.12 eV/Å. Atoms tagged 0 stayed where the potentials put them, and those tagged 2 moved as one body. The undoped stacks' and crystalline oxides' values were calculated beforehand in the DFT code, with the same PAW files. A threshold shift is the vacuum step of a blank, which is the same stack with a layer of HfO₂, less this stack's. The blank's layer has as many cations as this one. What HSE06 adds to the blank is taken from a blank with eight. No cell was tested for whether bonds still join the silica to the hafnia.", "check_against_measurements": "At this dose the method failed its check. With La, Al and Y, mean shifts from the blank were 0.37 V off, where predicting no shift gives 0.29, though the three came out in the measured order. From the stack with no layer, which wasn't the check's zero, they were 0.20 V off. The measured values were interpolated or scaled from other doses, and the other elements and quantities are unchecked at this one. Measured with La alone, in other stacks: −55 mV for each 10¹⁴/cm² (Suarez-Segovia et al., IEEE Electron Device Letters), and −0.35 V from a cap of unknown dose (Sato et al., VLSI Symposium 2008). No measured shift was compared for Na.", "limits": "There is no silicon channel, gate metal or fixed charge, and the layer was put at the interface by hand. The potentials have no explicit long-range electrostatics. PET-MAD's energies favour large dipoles more than r²SCAN's do, so it probably exaggerates differences between layers. The slab's free faces can set its gap. The melt's height is fixed by an assumed volume for each oxide, which the added thickness mostly repeats.", "note": "This is one small glass. Its step scatters from glass to glass by 0.6 to 1.2 V, depending on the layer, so only the mean of many is a prediction. A state's shares are as the DFT code divides it among the atoms, and another division would give other shares.", "zero_of_the_shifts": "The blank only adds HfO₂ to HfO₂, which should shift nothing, yet its vacuum step lies 0.41 ± 0.05 V from that of the stack with no layer, for an unknown cause. So the zero of these shifts is unsure by about that much, and those from the blank were mostly more negative than the measured ones.", "threshold_shift_of_all_cells_V": {"mean": -1.613, "standard_error": 0.081, "cells": 126, "mean_from_the_stack_with_no_layer": -1.198}, "r2SCAN": {"vacuum_step_hafnia_less_silica_eV": 0.72, "slab_gap_eV": 3.534, "highest_filled_state_shares": {"O": 0.95, "Si": 0.0, "Hf": 0.03, "La": 0.01, "Na": 0.0}, "lowest_empty_state_shares": {"O": 0.66, "Si": 0.2, "Hf": 0.0, "La": 0.04, "Na": 0.1}, "threshold_shift_V": -2.696, "largest_force_left_eV_per_angstrom": 0.094, "dopants": {"La": {"effective_coordination_number": 5.32, "oxygen_bond_angstrom": 2.413, "share_of_its_oxygens_on_Si": 0.6, "share_of_its_oxygens_on_Hf": 0.53}, "Na": {"effective_coordination_number": 3.92, "oxygen_bond_angstrom": 2.37, "share_of_its_oxygens_on_Si": 0.7, "share_of_its_oxygens_on_Hf": 0.43}}, "Si_O_Si_bridges": 38, "oxygens_on_one_Si": 20, "O_O_bonds": 0}, "structure_from_the_learned_potentials": {"cell_angstrom": [10.5, 10.5, 30.0], "elements": "O O Si O Si O O O O O Si Si O O O O O O O Si O O Si O O O O O Si O O O O Si O Si O Si O O Si O O O Si O O O Si O Si Si Si Si Si O O O O O O O O O Si Si Si Si O Si O Si Hf O O O Hf Hf O O O O O O Hf Hf O O O O O O O O O O O O O O O Hf Hf O O Hf Hf O O Hf Hf O O O Hf O O Hf Hf Hf O Hf O O O O O Hf O O Hf Hf O Hf O O O O Hf Hf O O Hf Hf La O La Na Na La O O La O O O Na O La Na Na O O O O Na O La", "tags": "000100110111100000111011001101010000010101100100101111111100111110000000112212212121222121111221222222112111122221221122112121122211211112121112111111111111111111111111", "positions_angstrom": [[3.497, 2.172, 6.45], [4.709, 10.22, 8.777], [0.591, 2.062, 8.812], [7.344, 2.497, 9.441], [2.102, 1.363, 6.46], [1.678, 7.81, 5.352], [0.888, 2.129, 10.361], [2.792, 3.698, 11.619], [9.574, 1.588, 8.468], [8.718, 0.455, 10.627], [6.816, 3.933, 9.912], [9.299, 5.013, 11.661], [5.496, 3.915, 10.895], [1.025, 2.388, 5.794], [9.637, 4.157, 6.543], [4.038, 8.484, 6.004], [7.383, 0.137, 8.419], [5.687, 0.768, 6.61], [4.757, 7.994, 11.154], [4.143, 4.647, 11.533], [9.899, 6.209, 10.685], [10.448, 8.305, 9.085], [4.563, 0.952, 9.835], [8.089, 4.469, 10.705], [1.365, 6.654, 7.732], [8.922, 6.267, 8.163], [8.295, 8.22, 10.287], [2.353, 7.932, 10.011], [2.509, 8.99, 6.11], [8.204, 8.287, 20.142], [2.26, 10.498, 5.585], [3.167, 0.839, 10.566], [4.19, 7.248, 8.38], [8.236, 1.189, 9.287], [9.948, 6.637, 5.817], [6.011, 10.142, 7.751], [7.526, 5.428, 6.123], [3.908, 7.313, 10.033], [5.747, 3.474, 6.524], [8.181, 5.966, 16.671], [4.978, 2.168, 7.064], [7.793, 8.696, 17.347], [0.073, 3.98, 11.882], [4.911, 2.234, 8.707], [9.001, 5.64, 6.671], [7.317, 9.606, 12.299], [5.216, 6.1, 6.484], [1.629, 1.094, 8.008], [1.33, 2.939, 11.73], [0.963, 3.523, 8.172], [2.074, 7.471, 14.669], [9.315, 7.188, 9.524], [8.381, 2.383, 16.661], [6.25, 0.396, 12.45], [8.646, 9.463, 11.354], [3.714, 5.704, 10.343], [4.555, 5.242, 12.967], [6.999, 1.708, 12.993], [6.573, 4.87, 8.577], [2.074, 9.091, 7.662], [10.052, 9.416, 12.134], [5.732, 0.808, 10.941], [1.321, 1.79, 12.844], [8.503, 2.593, 15.074], [7.626, 7.451, 16.256], [6.244, 4.941, 6.97], [4.938, 7.596, 7.012], [1.471, 7.997, 8.658], [6.199, 8.6, 7.284], [1.042, 6.544, 6.133], [1.518, 5.007, 5.85], [0.704, 3.779, 6.569], [9.789, 6.874, 20.593], [2.962, 9.165, 19.84], [6.311, 6.654, 22.833], [9.811, 4.131, 22.643], [6.38, 1.775, 20.464], [8.061, 5.539, 23.125], [8.057, 9.418, 24.579], [8.446, 8.013, 14.981], [6.311, 4.13, 22.641], [6.49, 5.834, 18.852], [2.811, 6.654, 22.834], [0.773, 8.248, 20.523], [4.56, 5.54, 23.125], [1.059, 0.291, 23.111], [8.064, 6.979, 24.645], [8.147, 0.7, 20.993], [9.81, 1.411, 22.825], [4.598, 0.83, 20.933], [6.03, 7.414, 15.893], [8.071, 3.136, 19.948], [4.523, 6.313, 21.033], [4.558, 9.419, 24.583], [4.561, 6.978, 24.648], [1.139, 5.849, 21.043], [6.308, 9.382, 22.629], [4.559, 4.165, 24.594], [9.811, 6.657, 22.823], [4.559, 1.723, 24.64], [9.811, 9.385, 22.627], [6.312, 8.129, 24.216], [4.91, 3.095, 17.351], [0.99, 0.772, 21.097], [2.811, 9.38, 22.629], [4.534, 7.091, 17.44], [8.146, 4.782, 18.44], [8.036, 5.849, 21.056], [5.386, 8.218, 19.113], [1.06, 5.539, 23.124], [9.811, 8.127, 24.21], [1.061, 4.165, 24.596], [1.06, 1.723, 24.642], [5.139, 10.239, 13.44], [2.811, 8.128, 24.216], [2.81, 1.406, 22.824], [0.77, 3.074, 19.743], [1.09, 9.991, 19.539], [9.811, 2.873, 24.223], [6.31, 2.872, 24.221], [6.457, 0.289, 19.11], [9.733, 2.145, 20.663], [8.059, 4.165, 24.597], [5.078, 3.003, 19.447], [2.809, 4.13, 22.64], [2.878, 6.711, 18.622], [2.328, 0.921, 18.698], [4.559, 0.29, 23.109], [1.056, 6.978, 24.645], [6.31, 1.406, 22.827], [8.341, 9.9, 18.902], [4.431, 10.12, 18.765], [8.06, 1.723, 24.644], [2.678, 7.201, 20.504], [0.749, 1.046, 16.244], [4.952, 3.097, 15.236], [9.738, 5.864, 18.925], [1.059, 9.418, 24.582], [0.983, 2.279, 17.735], [8.06, 0.293, 23.11], [4.021, 9.07, 17.128], [7.054, 3.261, 17.213], [6.379, 7.01, 20.425], [2.81, 2.872, 24.219], [5.053, 7.925, 13.562], [8.587, 5.224, 13.062], [3.121, 4.567, 15.115], [0.78, 7.026, 17.651], [2.936, 0.287, 16.033], [2.895, 2.585, 20.585], [4.518, 5.101, 16.937], [3.491, 7.002, 15.406], [6.781, 3.733, 14.042], [4.677, 1.126, 17.34], [10.281, 9.159, 18.177], [1.452, 6.042, 14.223], [6.185, 10.375, 16.133], [9.916, 0.889, 19.101], [9.85, 9.735, 15.883], [9.383, 1.771, 13.113], [9.742, 6.186, 14.659], [2.613, 3.242, 17.138], [1.068, 8.228, 15.66], [2.637, 8.468, 13.47], [9.565, 3.236, 17.441], [2.991, 4.793, 8.4], [8.244, 0.799, 17.002], [1.833, 10.094, 11.934]]}, "structure_after_r2SCAN": {"cell_angstrom": [10.5, 10.5, 30.0], "elements": "O O Si O Si O O O O O Si Si O O O O O O O Si O O Si O O O O O Si O O O O Si O Si O Si O O Si O O O Si O O O Si O Si Si Si Si Si O O O O O O O O O Si Si Si Si O Si O Si Hf O O O Hf Hf O O O O O O Hf Hf O O O O O O O O O O O O O O O Hf Hf O O Hf Hf O O Hf Hf O O O Hf O O Hf Hf Hf O Hf O O O O O Hf O O Hf Hf O Hf O O O O Hf Hf O O Hf Hf La O La Na Na La O O La O O O Na O La Na Na O O O O Na O La", "tags": "000100110111100000111011001101010000010101100100101111111100111110000000112212212121222121111221222222112111122221221122112121122211211112121112111111111111111111111111", "positions_angstrom": [[3.497, 2.172, 6.45], [4.709, 10.22, 8.777], [0.591, 2.062, 8.812], [7.354, 2.503, 9.427], [2.102, 1.363, 6.46], [1.678, 7.81, 5.352], [0.876, 2.179, 10.355], [2.826, 3.727, 11.619], [9.574, 1.588, 8.468], [8.734, 0.446, 10.609], [6.846, 3.94, 9.909], [9.345, 5.064, 11.616], [5.52, 3.933, 10.869], [1.025, 2.388, 5.794], [9.637, 4.157, 6.543], [4.038, 8.484, 6.004], [7.383, 0.137, 8.419], [5.687, 0.768, 6.61], [4.861, 8.022, 11.036], [4.174, 4.684, 11.492], [9.973, 6.209, 10.614], [10.448, 8.305, 9.085], [4.557, 0.967, 9.819], [8.144, 4.471, 10.669], [1.365, 6.654, 7.732], [8.922, 6.267, 8.163], [8.286, 8.203, 10.29], [2.363, 7.934, 10.0], [2.509, 8.99, 6.11], [8.293, 8.551, 19.841], [2.26, 10.498, 5.585], [3.14, 0.905, 10.498], [4.19, 7.248, 8.38], [8.236, 1.189, 9.287], [9.948, 6.637, 5.817], [6.011, 10.142, 7.751], [7.526, 5.428, 6.123], [3.921, 7.324, 10.016], [5.747, 3.474, 6.524], [8.297, 6.204, 16.388], [4.978, 2.168, 7.064], [7.855, 8.939, 17.052], [0.098, 4.017, 11.882], [4.911, 2.234, 8.707], [9.001, 5.64, 6.671], [7.271, 9.652, 12.242], [5.216, 6.1, 6.484], [1.629, 1.094, 8.008], [1.358, 2.978, 11.722], [0.963, 3.523, 8.172], [2.159, 7.656, 14.445], [9.316, 7.198, 9.515], [8.483, 2.64, 16.403], [6.279, 0.509, 12.425], [8.624, 9.461, 11.351], [3.708, 5.718, 10.309], [4.613, 5.355, 12.87], [7.09, 1.803, 12.883], [6.573, 4.87, 8.577], [2.074, 9.091, 7.662], [10.029, 9.408, 12.119], [5.721, 0.852, 10.917], [1.322, 1.807, 12.802], [8.654, 2.84, 14.822], [7.731, 7.686, 15.981], [6.244, 4.941, 6.97], [4.938, 7.596, 7.012], [1.471, 7.997, 8.658], [6.199, 8.6, 7.284], [1.042, 6.544, 6.133], [1.518, 5.007, 5.85], [0.704, 3.779, 6.569], [9.888, 7.147, 20.266], [3.032, 9.395, 19.478], [6.408, 6.927, 22.489], [9.908, 4.404, 22.3], [6.475, 2.012, 20.153], [8.157, 5.811, 22.782], [8.153, 9.69, 24.235], [8.532, 8.238, 14.694], [6.407, 4.402, 22.298], [6.554, 6.152, 18.505], [2.907, 6.926, 22.491], [0.864, 8.516, 20.212], [4.656, 5.812, 22.781], [1.156, 0.564, 22.767], [8.16, 7.252, 24.302], [8.248, 0.956, 20.656], [9.906, 1.683, 22.481], [4.689, 1.07, 20.602], [6.139, 7.567, 15.621], [8.151, 3.382, 19.621], [4.623, 6.575, 20.713], [4.654, 9.691, 24.239], [4.657, 7.251, 24.304], [1.228, 6.123, 20.705], [6.404, 9.654, 22.286], [4.655, 4.438, 24.25], [9.907, 6.929, 22.48], [4.655, 1.996, 24.296], [9.907, 9.657, 22.284], [6.408, 8.401, 23.872], [4.988, 3.32, 17.099], [1.084, 1.044, 20.762], [2.907, 9.652, 22.285], [4.683, 7.291, 17.22], [8.233, 5.065, 18.176], [8.132, 6.083, 20.689], [5.479, 8.494, 18.868], [1.156, 5.812, 22.78], [9.907, 8.399, 23.866], [1.158, 4.438, 24.252], [1.156, 1.995, 24.298], [5.199, 10.406, 13.465], [2.907, 8.4, 23.872], [2.906, 1.678, 22.48], [0.854, 3.34, 19.436], [1.17, 10.245, 19.22], [9.907, 3.145, 23.879], [6.406, 3.144, 23.878], [6.546, 0.549, 18.794], [9.832, 2.409, 20.344], [8.155, 4.437, 24.254], [5.176, 3.261, 19.163], [2.905, 4.402, 22.296], [2.996, 6.92, 18.332], [2.405, 1.154, 18.373], [4.655, 0.562, 22.766], [1.152, 7.25, 24.302], [6.406, 1.679, 22.483], [8.419, 10.168, 18.601], [4.524, 10.353, 18.453], [8.156, 1.995, 24.3], [2.772, 7.461, 20.201], [0.839, 1.306, 15.928], [4.956, 3.242, 14.986], [9.834, 6.148, 18.592], [1.155, 9.69, 24.238], [1.061, 2.505, 17.444], [8.156, 0.565, 22.766], [4.189, 9.27, 16.815], [7.132, 3.527, 16.87], [6.481, 7.287, 20.132], [2.906, 3.144, 23.876], [5.181, 8.066, 13.434], [8.608, 5.412, 12.962], [3.154, 4.763, 14.924], [0.915, 7.31, 17.365], [3.051, 0.51, 15.719], [2.983, 2.831, 20.246], [4.643, 5.309, 16.636], [3.558, 7.196, 15.196], [6.823, 3.901, 13.941], [4.749, 1.358, 17.05], [10.353, 9.412, 17.861], [1.49, 6.243, 14.039], [6.234, 10.635, 15.819], [10.016, 1.149, 18.781], [9.909, 9.987, 15.6], [9.4, 1.922, 12.944], [9.812, 6.383, 14.5], [2.712, 3.484, 16.937], [1.189, 8.533, 15.366], [2.749, 8.565, 13.194], [9.653, 3.491, 17.187], [2.931, 4.807, 8.435], [8.321, 1.06, 16.734], [1.775, 10.144, 11.85]]}, "run_times": ["melt and quench of 2 cells with the learned potential PET-MAD, 64 runs (168 atoms): 3,001 to 10,819 s each on 4 vCPUs (AMD EPYC, Intel Xeon).", "r²SCAN relaxation, 126 runs (168 atoms): 140 to 1,086 s each on 16 vCPUs (AMD EPYC, Intel Xeon).", "HSE06 single point, 4 runs (168 atoms): 629 to 934 s each on 16 vCPUs (AMD EPYC, Intel Xeon)."]}